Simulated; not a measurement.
{"material": "amorphous Si₀.₇Ta₀.₃O₂.₁₅ on InP", "family": "amorphous insulators on silicon, germanium and other cubic channels", "design": {"channel": "InP", "host": "Si", "guest": "Ta", "share": 0.3, "nitrogen": 0}, "what": "one cell of amorphous Si₀.₇Ta₀.₃O₂.₁₅", "formula": "Ta10O73Si24", "method": "Quenched from the melt with the learned potential PET-MAD, which also gave the vibrations, and relaxed with its cell in r²SCAN (our DFT code). The gap with vibrations is from one snapshot, so its difference from the gap at rest is noisy. A gap is at Γ. It passes over one filled level for every 20 anions, and up to as many empty ones that are spread over fewer than ten atoms. The optical permittivity is from r²SCAN in VASP.", "check_against_measurements": {"summary": "This method failed its check, against internal photoemission from one group on 12 channels and photoemission from seven groups on silicon. Between channels, a change in the insulator's conduction edge over the channel's valence edge was 0.68 eV off (root mean square), where 0.5 was allowed and predicting no change gives 0.70. A change of insulator was 0.69 eV off for electrons, against 0.64, and 0.87 for holes, against 0.92. Without silica, both were about twice as far off as predicting no change. Against internal photoemission, the conduction edges of insulators other than silica lay 0.5 eV too low on silicon, on average, and 0.5 eV too high on germanium. Barriers for holes were 0.7 eV too high on average, and Al₂O₃'s and HfO₂'s on silicon 0.9 to 2.3 eV too high. Nine of the alloy channels weren't compared, SiGe among them. The channel's gap, which the barrier for electrons subtracts, is unchecked, as are the density, the permittivity and the bonds.", "properties": {}}, "caveats": ["By our own rule, a cell is partly crystallised if its cations' strongest Bragg peak is over half a perfect crystal's. Glassy ones have 0.15 to 0.4 of it, and some lie between.", "The hybrid's gaps of these glasses can miss those of real films by about 2 eV either way. Silica's is 9.9 eV against a measured 8.9 (Afanas'ev and Stesmans, 2000)."], "quench_ps": 13.8, "partly_crystallised": false, "density_g_cm3": 3.575, "optical_permittivity_zz": 2.453, "gap_ev": {"r2scan": 4.768, "hse06": 5.926, "dielectric_dependent_pbe0": 8.276, "dielectric_dependent_pbe0_with_vibrations": 7.963}, "cations": {"Si": {"anions_around": 4.0, "median_bond_angstrom": 1.621}, "Ta": {"anions_around": 5.2, "median_bond_angstrom": 1.928}}, "largest_force_left_ev_angstrom": 0.04, "structure_from_learned_potential": {"lattice_angstrom": [[11.865, 0.0, 0.0], [0.0, 11.865, 0.0], [0.0, 0.0, 11.865]], "sites_fractional": [["O", 0.3646, 0.8055, 0.0544], ["O", 0.0661, 0.9856, 0.8492], ["O", 0.2156, 0.7672, 0.1803], ["O", 0.8582, 0.531, 0.6814], ["Si", 0.1623, 0.9371, 0.7669], ["Si", 0.8471, 0.2433, 0.0415], ["Si", 0.6624, 0.3536, 0.8796], ["Si", 0.6824, 0.2317, 0.4295], ["Si", 0.1227, 0.7123, 0.8347], ["Si", 0.5258, 0.5577, 0.8859], ["O", 0.6635, 0.1318, 0.5211], ["O", 0.5706, 0.681, 0.922], ["O", 0.9052, 0.8642, 0.9441], ["O", 0.6312, 0.1907, 0.3088], ["O", 0.908, 0.1072, 0.7527], ["O", 0.2033, 0.5546, 0.4241], ["O", 0.1506, 0.1595, 0.9938], ["Si", 0.9978, 0.4315, 0.9766], ["O", 0.9231, 0.3208, 0.6835], ["O", 0.9506, 0.7516, 0.1436], ["O", 0.6186, 0.6291, 0.1345], ["O", 0.7988, 0.684, 0.2988], ["O", 0.2083, 0.9619, 0.0595], ["Si", 0.6424, 0.1793, 0.1741], ["O", 0.1316, 0.0187, 0.3864], ["O", 0.3816, 0.6726, 0.4706], ["O", 0.3001, 0.5404, 0.6243], ["O", 0.5444, 0.8607, 0.5246], ["O", 0.8187, 0.5309, 0.4556], ["O", 0.9391, 0.3402, 0.0637], ["O", 0.7812, 0.663, 0.9889], ["O", 0.8831, 0.0591, 0.399], ["Si", 0.6549, 0.7008, 0.0258], ["Ta", 0.7185, 0.659, 0.4369], ["Ta", 0.2141, 0.2575, 0.8812], ["O", 0.4921, 0.547, 0.7523], ["O", 0.9128, 0.1302, 0.9922], ["O", 0.7234, 0.3756, 0.7602], ["O", 0.7742, 0.2121, 0.1517], ["Ta", 0.643, 0.984, 0.5829], ["O", 0.4043, 0.8493, 0.2791], ["Si", 0.8852, 0.5865, 0.5632], ["O", 0.8139, 0.7084, 0.5558], ["O", 0.5172, 0.9122, 0.879], ["O", 0.9785, 0.9142, 0.5337], ["O", 0.5505, 0.2527, 0.1002], ["O", 0.4868, 0.0963, 0.9538], ["Ta", 0.4252, 0.8167, 0.4356], ["Si", 0.8781, 0.9295, 0.4395], ["O", 0.2911, 0.9287, 0.8143], ["O", 0.1456, 0.7701, 0.9613], ["Si", 0.3546, 0.7612, 0.1863], ["Si", 0.226, 0.8288, 0.0544], ["O", 0.3477, 0.2724, 0.9866], ["O", 0.2143, 0.1396, 0.215], ["Si", 0.9254, 0.7328, 0.2749], ["Ta", 0.9065, 0.0157, 0.8851], ["O", 0.3101, 0.9026, 0.4918], ["Si", 0.3219, 0.55, 0.4927], ["O", 0.1637, 0.997, 0.6439], ["O", 0.626, 0.4751, 0.9305], ["Ta", 0.4197, 0.0248, 0.8078], ["Ta", 0.9304, 0.7063, 0.9916], ["O", 0.7317, 0.9574, 0.6958], ["O", 0.0396, 0.0548, 0.1754], ["O", 0.9256, 0.854, 0.336], ["Ta", 0.3309, 0.5167, 0.7813], ["Si", 0.8544, 0.4148, 0.7504], ["O", 0.6064, 0.5613, 0.5008], ["O", 0.9953, 0.5574, 0.0299], ["Si", 0.0992, 0.1104, 0.2882], ["O", 0.1355, 0.8053, 0.7362], ["O", 0.2079, 0.6105, 0.8206], ["O", 0.1427, 0.7644, 0.4691], ["Si", 0.5437, 0.6189, 0.2461], ["Si", 0.9286, 0.1814, 0.4374], ["O", 0.5451, 0.2847, 0.8756], ["Si", 0.9881, 0.2017, 0.6909], ["Si", 0.4762, 0.234, 0.9845], ["Si", 0.1559, 0.08, 0.1013], ["O", 0.7387, 0.0178, 0.914], ["O", 0.119, 0.3818, 0.9381], ["O", 0.5015, 0.0284, 0.6747], ["O", 0.0192, 0.6481, 0.3274], ["Si", 0.0967, 0.6393, 0.4386], ["O", 0.6083, 0.3421, 0.4614], ["O", 0.1034, 0.2173, 0.7628], ["Ta", 0.1378, 0.9194, 0.507], ["O", 0.0187, 0.597, 0.5434], ["O", 0.7479, 0.905, 0.4703], ["O", 0.4121, 0.6411, 0.2129], ["O", 0.911, 0.4366, 0.8705], ["Si", 0.5467, 0.4585, 0.4318], ["O", 0.9952, 0.1715, 0.5568], ["O", 0.9929, 0.6778, 0.8436], ["O", 0.8178, 0.2617, 0.4308], ["O", 0.3995, 0.5317, 0.9327], ["O", 0.6546, 0.8337, 0.0553], ["O", 0.7527, 0.2825, 0.952], ["O", 0.3208, 0.1479, 0.8074], ["Ta", 0.6135, 0.9723, 0.9899], ["O", 0.0273, 0.2113, 0.3451], ["O", 0.5633, 0.4942, 0.2987], ["O", 0.5794, 0.7117, 0.3434], ["O", 0.2905, 0.3698, 0.785], ["O", 0.6203, 0.0509, 0.1315], ["O", 0.4111, 0.4546, 0.4531]]}, "structure_after_r2scan": {"lattice_angstrom": [[11.658, 0.315, -0.01], [0.315, 12.169, 0.008], [-0.01, 0.008, 11.964]], "sites_fractional": [["O", 0.3618, 0.8086, 0.062], ["O", 0.0681, 0.9785, 0.8477], ["O", 0.2088, 0.7718, 0.1835], ["O", 0.8632, 0.5284, 0.6803], ["Si", 0.1672, 0.9302, 0.7657], ["Si", 0.8482, 0.239, 0.0352], ["Si", 0.6608, 0.3554, 0.8785], ["Si", 0.6793, 0.2267, 0.4256], ["Si", 0.1262, 0.7124, 0.8401], ["Si", 0.522, 0.5529, 0.898], ["O", 0.6576, 0.1284, 0.5138], ["O", 0.5542, 0.6752, 0.9353], ["O", 0.9084, 0.8642, 0.9481], ["O", 0.6325, 0.1909, 0.3031], ["O", 0.9058, 0.1077, 0.756], ["O", 0.2043, 0.5617, 0.4351], ["O", 0.1528, 0.1581, 0.9909], ["Si", 0.9886, 0.4288, 0.9743], ["O", 0.914, 0.3164, 0.6823], ["O", 0.9434, 0.7411, 0.1434], ["O", 0.6265, 0.6333, 0.1404], ["O", 0.796, 0.6987, 0.3094], ["O", 0.1917, 0.9599, 0.0585], ["Si", 0.6438, 0.1775, 0.1696], ["O", 0.139, 0.0183, 0.3809], ["O", 0.3831, 0.6751, 0.4847], ["O", 0.3063, 0.5376, 0.6315], ["O", 0.5611, 0.8489, 0.5215], ["O", 0.8336, 0.5431, 0.4582], ["O", 0.9347, 0.3357, 0.0574], ["O", 0.7737, 0.6715, 0.9785], ["O", 0.892, 0.0642, 0.3886], ["Si", 0.6468, 0.7037, 0.0286], ["Ta", 0.7169, 0.6595, 0.4422], ["Ta", 0.211, 0.2561, 0.8785], ["O", 0.4935, 0.542, 0.7646], ["O", 0.9158, 0.1246, 0.9893], ["O", 0.715, 0.386, 0.7588], ["O", 0.7746, 0.2105, 0.1442], ["Ta", 0.6461, 0.9822, 0.5753], ["O", 0.3986, 0.8427, 0.2862], ["Si", 0.8873, 0.5968, 0.5715], ["O", 0.7979, 0.7093, 0.5681], ["O", 0.5199, 0.914, 0.8798], ["O", 0.9828, 0.9157, 0.5214], ["O", 0.5485, 0.2498, 0.0949], ["O", 0.4942, 0.1004, 0.9435], ["Ta", 0.4343, 0.8087, 0.4396], ["Si", 0.8841, 0.9376, 0.426], ["O", 0.2978, 0.9311, 0.8115], ["O", 0.148, 0.7671, 0.9652], ["Si", 0.3504, 0.7622, 0.1912], ["Si", 0.2199, 0.8305, 0.0585], ["O", 0.344, 0.2691, 0.9831], ["O", 0.2189, 0.1328, 0.2103], ["Si", 0.923, 0.7385, 0.276], ["Ta", 0.9071, 0.0129, 0.8839], ["O", 0.3196, 0.902, 0.4963], ["Si", 0.3257, 0.556, 0.5017], ["O", 0.1608, 0.9879, 0.6433], ["O", 0.628, 0.471, 0.9417], ["Ta", 0.4231, 0.0248, 0.8013], ["Ta", 0.9255, 0.706, 0.9905], ["O", 0.738, 0.9605, 0.6876], ["O", 0.0345, 0.0715, 0.1768], ["O", 0.9273, 0.8627, 0.321], ["Ta", 0.331, 0.5073, 0.7876], ["Si", 0.8489, 0.4154, 0.7472], ["O", 0.6137, 0.5536, 0.4982], ["O", 0.9841, 0.5527, 0.0245], ["Si", 0.1041, 0.1135, 0.2877], ["O", 0.148, 0.8003, 0.7426], ["O", 0.2075, 0.6048, 0.827], ["O", 0.1521, 0.7698, 0.4672], ["Si", 0.5449, 0.6167, 0.2459], ["Si", 0.9318, 0.18, 0.4378], ["O", 0.5421, 0.2921, 0.8742], ["Si", 0.9826, 0.1981, 0.6922], ["Si", 0.4771, 0.2339, 0.9783], ["Si", 0.1517, 0.0826, 0.0992], ["O", 0.7387, 0.0131, 0.9119], ["O", 0.1137, 0.3786, 0.9361], ["O", 0.5003, 0.0226, 0.6663], ["O", 0.0198, 0.6575, 0.3354], ["Si", 0.0978, 0.6518, 0.4464], ["O", 0.605, 0.3384, 0.4565], ["O", 0.0994, 0.2142, 0.7626], ["Ta", 0.1458, 0.9217, 0.5021], ["O", 0.0199, 0.6224, 0.5546], ["O", 0.7543, 0.9174, 0.4606], ["O", 0.4111, 0.6414, 0.2114], ["O", 0.9026, 0.4345, 0.8679], ["Si", 0.5514, 0.4586, 0.4283], ["O", 0.9916, 0.1644, 0.5599], ["O", 0.9943, 0.683, 0.8448], ["O", 0.8146, 0.2576, 0.4313], ["O", 0.3961, 0.5199, 0.9402], ["O", 0.6443, 0.8333, 0.058], ["O", 0.7547, 0.2751, 0.9407], ["O", 0.3213, 0.1475, 0.8024], ["Ta", 0.6142, 0.973, 0.9906], ["O", 0.035, 0.2131, 0.3527], ["O", 0.5697, 0.4943, 0.2966], ["O", 0.5725, 0.7046, 0.3466], ["O", 0.2872, 0.3658, 0.7856], ["O", 0.6247, 0.052, 0.1294], ["O", 0.4144, 0.4631, 0.451]]}, "run_times": ["r²SCAN and HSE06 on the channel's crystal in our DFT code (8 atoms): 28 s on 16 vCPUs (AMD EPYC).", "melt, quench and vibrations of the glass with PET-MAD, 6 runs (107 atoms): 2,480 to 3,565 s each on 4 vCPUs (AMD EPYC).", "r²SCAN relaxation of the glass in our DFT code, 6 runs (107 atoms): 156 to 542 s each on 16 vCPUs (Intel Xeon).", "levels of the glass in our DFT code, once with HSE06 and twice with dielectric-dependent PBE0, 6 runs (107 atoms): 221 to 719 s each on 16 vCPUs (AMD EPYC, Intel Xeon).", "melt and quench of the insulator on the channel with PET-MAD, 10 runs (248 atoms): 634 to 2,780 s each on 16 vCPUs (AMD EPYC, Intel Xeon).", "r²SCAN relaxation of the stack in our DFT code, 10 runs (248 atoms): 253 to 411 s each on 16 vCPUs (AMD EPYC, Intel Xeon)."]}